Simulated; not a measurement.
{"series": "Wet etching by H₂O₂, as an oxidant, with 3 further water molecules: SiH–SiH₃, with SiH₃ or GeH₃ on the centre", "what_changes": "the number of GeH₃ groups on the centre", "about": "These values are gathered from the members' own records, and the series may have further members that aren't given here. A pair of members is compared in the methods that have both. The methods disagree on it if two put it in opposite orders, each by more than any stated margin, and it's otherwise too close to tell if one is within that margin. Signs are counted likewise. A percentage is null where the mean size is within the margin. Agreement between methods doesn't show that they're right.", "quantities": [{"quantity": "the free-energy barrier at 25 °C, in kJ/mol, as the largest rise from the separate reactants, their complex or an intermediate", "methods_and_checks": ["Each cluster is a free molecule, whose name gives the bond that breaks after a dash, or as atoms 1 and 2 of its SMILES, and one step's rate isn't a film's etch rate. The functionals' values are def2-TZVPD single points by PySCF 2.15.1, in SMD water unless another continuum is named, on B3LYP-D4's structures, which a learned potential proposed, and with B3LYP-D4's vibrations. Any CCSD(T) is Psi4 1.11's DLPNO, with MP2's correction to the basis limit and ωB97M-V's solvation. The separate reactants are the cluster alone, and the etchant with its waters, each at 1 mol/L but for water, which is pure. Every method's barrier is along the path whose top is the lowest found by ωB97M-V, though it may start from a minimum beside that path, and every method's highest free energy is on that same path, which needn't be the lowest by the other methods. These calculations missed their check against measurements. ωB97M-V's barriers are 13 kJ/mol (17%) off on average for molecules in water, and order 49 of 53 clearly different pairs rightly, but its differences are about as far off as the measured ones are large. Against films' etch rates it's 27 kJ/mol (30%) off for Si, Ge and their compounds, and 44 (54%) too low for metals' oxides. It orders only 24 of 35 clear pairs of films rightly, and wrongly makes nitride faster than silica in dilute HF, and Ge slower than Si in H₂O₂.", "In our oxidations by peroxides, ωB97M-V is on average 14 kJ/mol (about 12% of the barrier) above CCSD(T) at 100 highest saddles whose O–O is over 1.7 Å, by up to 49, but on average level with it at 292 shorter ones. So a barrier with a long O–O is probably too high, and its choice between two mechanisms with unlike O–O lengths is unreliable.", "The products' complex is the lowest oxidised form that was found, which may lie further steps beyond the last saddle."], "members": [{"member": "SiH(SiH₃)₂–SiH₃", "note": "Oxidation in several steps.", "ωB97M-V": 132.2, "PBE0-D3(BJ)": 118.8, "r²SCAN-D4": 86.1, "LC-ωPBE-D3(BJ)": 152.5, "CCSD(T)": 137.5, "ωB97M-V in C-PCM": 139.4}, {"member": "SiH(GeH₃)(SiH₃)–SiH₃", "note": "Oxidation in several steps.", "ωB97M-V": 134.2, "PBE0-D3(BJ)": 119.9, "r²SCAN-D4": 89.1, "LC-ωPBE-D3(BJ)": 153.5, "ωB97M-V in C-PCM": 144.7}, {"member": "SiH(GeH₃)₂–SiH₃", "note": "Oxidation in one step.", "ωB97M-V": 133.8, "PBE0-D3(BJ)": 119.8, "r²SCAN-D4": 88.8, "LC-ωPBE-D3(BJ)": 153.2, "ωB97M-V in C-PCM": 145.3}], "agreement": {"margin": 4.0, "all methods": {"on_each_member's_sign": {"agree": 3, "disagree": 0}, "on_each_pair's_order": {"agree": 0, "disagree": 0, "too_close_to_tell": 3}}, "PBE0-D3(BJ) against ωB97M-V": {"on_each_member's_sign": {"agree": 3, "disagree": 0}, "on_each_pair's_order": {"agree": 0, "disagree": 0, "too_close_to_tell": 3}, "mean_difference": -13.9, "mean_absolute_difference_as_percent_of_the_mean_size": 10.4, "mean_absolute_difference_in_changes_between_members_as_percent_of_their_mean_size": null}, "r²SCAN-D4 against ωB97M-V": {"on_each_member's_sign": {"agree": 3, "disagree": 0}, "on_each_pair's_order": {"agree": 0, "disagree": 0, "too_close_to_tell": 3}, "mean_difference": -45.4, "mean_absolute_difference_as_percent_of_the_mean_size": 34.0, "mean_absolute_difference_in_changes_between_members_as_percent_of_their_mean_size": null}, "LC-ωPBE-D3(BJ) against ωB97M-V": {"on_each_member's_sign": {"agree": 3, "disagree": 0}, "on_each_pair's_order": {"agree": 0, "disagree": 0, "too_close_to_tell": 3}, "mean_difference": 19.7, "mean_absolute_difference_as_percent_of_the_mean_size": 14.7, "mean_absolute_difference_in_changes_between_members_as_percent_of_their_mean_size": null}, "ωB97M-V in C-PCM against ωB97M-V": {"on_each_member's_sign": {"agree": 3, "disagree": 0}, "on_each_pair's_order": {"agree": 0, "disagree": 0, "too_close_to_tell": 3}, "mean_difference": 9.73, "mean_absolute_difference_as_percent_of_the_mean_size": 7.3, "mean_absolute_difference_in_changes_between_members_as_percent_of_their_mean_size": null}}}, {"quantity": "the path's highest free energy above the separate reactants at 25 °C, in kJ/mol", "methods_and_checks": ["Each cluster is a free molecule, whose name gives the bond that breaks after a dash, or as atoms 1 and 2 of its SMILES, and one step's rate isn't a film's etch rate. The functionals' values are def2-TZVPD single points by PySCF 2.15.1, in SMD water unless another continuum is named, on B3LYP-D4's structures, which a learned potential proposed, and with B3LYP-D4's vibrations. Any CCSD(T) is Psi4 1.11's DLPNO, with MP2's correction to the basis limit and ωB97M-V's solvation. The separate reactants are the cluster alone, and the etchant with its waters, each at 1 mol/L but for water, which is pure. Every method's barrier is along the path whose top is the lowest found by ωB97M-V, though it may start from a minimum beside that path, and every method's highest free energy is on that same path, which needn't be the lowest by the other methods. These calculations missed their check against measurements. ωB97M-V's barriers are 13 kJ/mol (17%) off on average for molecules in water, and order 49 of 53 clearly different pairs rightly, but its differences are about as far off as the measured ones are large. Against films' etch rates it's 27 kJ/mol (30%) off for Si, Ge and their compounds, and 44 (54%) too low for metals' oxides. It orders only 24 of 35 clear pairs of films rightly, and wrongly makes nitride faster than silica in dilute HF, and Ge slower than Si in H₂O₂.", "In our oxidations by peroxides, ωB97M-V is on average 14 kJ/mol (about 12% of the barrier) above CCSD(T) at 100 highest saddles whose O–O is over 1.7 Å, by up to 49, but on average level with it at 292 shorter ones. So a barrier with a long O–O is probably too high, and its choice between two mechanisms with unlike O–O lengths is unreliable.", "The products' complex is the lowest oxidised form that was found, which may lie further steps beyond the last saddle."], "members": [{"member": "SiH(SiH₃)₂–SiH₃", "ωB97M-V": 132.2, "PBE0-D3(BJ)": 118.8, "r²SCAN-D4": 86.1, "LC-ωPBE-D3(BJ)": 152.5, "CCSD(T)": 137.5, "ωB97M-V in C-PCM": 139.4}, {"member": "SiH(GeH₃)(SiH₃)–SiH₃", "ωB97M-V": 134.2, "PBE0-D3(BJ)": 119.9, "r²SCAN-D4": 89.1, "LC-ωPBE-D3(BJ)": 153.5, "ωB97M-V in C-PCM": 144.7}, {"member": "SiH(GeH₃)₂–SiH₃", "ωB97M-V": 133.8, "PBE0-D3(BJ)": 119.8, "r²SCAN-D4": 88.8, "LC-ωPBE-D3(BJ)": 153.2, "ωB97M-V in C-PCM": 145.3}], "agreement": {"margin": 4.0, "all methods": {"on_each_member's_sign": {"agree": 3, "disagree": 0}, "on_each_pair's_order": {"agree": 0, "disagree": 0, "too_close_to_tell": 3}}, "PBE0-D3(BJ) against ωB97M-V": {"on_each_member's_sign": {"agree": 3, "disagree": 0}, "on_each_pair's_order": {"agree": 0, "disagree": 0, "too_close_to_tell": 3}, "mean_difference": -13.9, "mean_absolute_difference_as_percent_of_the_mean_size": 10.4, "mean_absolute_difference_in_changes_between_members_as_percent_of_their_mean_size": null}, "r²SCAN-D4 against ωB97M-V": {"on_each_member's_sign": {"agree": 3, "disagree": 0}, "on_each_pair's_order": {"agree": 0, "disagree": 0, "too_close_to_tell": 3}, "mean_difference": -45.4, "mean_absolute_difference_as_percent_of_the_mean_size": 34.0, "mean_absolute_difference_in_changes_between_members_as_percent_of_their_mean_size": null}, "LC-ωPBE-D3(BJ) against ωB97M-V": {"on_each_member's_sign": {"agree": 3, "disagree": 0}, "on_each_pair's_order": {"agree": 0, "disagree": 0, "too_close_to_tell": 3}, "mean_difference": 19.7, "mean_absolute_difference_as_percent_of_the_mean_size": 14.7, "mean_absolute_difference_in_changes_between_members_as_percent_of_their_mean_size": null}, "ωB97M-V in C-PCM against ωB97M-V": {"on_each_member's_sign": {"agree": 3, "disagree": 0}, "on_each_pair's_order": {"agree": 0, "disagree": 0, "too_close_to_tell": 3}, "mean_difference": 9.73, "mean_absolute_difference_as_percent_of_the_mean_size": 7.3, "mean_absolute_difference_in_changes_between_members_as_percent_of_their_mean_size": null}}}, {"quantity": "the free energy of the whole reaction with the neutral reagent, between separate molecules with no explicit water at 25 °C, in kJ/mol", "methods_and_checks": ["Each cluster is a free molecule, whose name gives the bond that breaks after a dash, or as atoms 1 and 2 of its SMILES, and one step's rate isn't a film's etch rate. The functionals' values are def2-TZVPD single points by PySCF 2.15.1, in SMD water unless another continuum is named, on B3LYP-D4's structures, which a learned potential proposed, and with B3LYP-D4's vibrations. Any CCSD(T) is Psi4 1.11's DLPNO, with MP2's correction to the basis limit and ωB97M-V's solvation. The separate reactants are the cluster alone, and the etchant with its waters, each at 1 mol/L but for water, which is pure.", "Against eight measured equilibria, ωB97M-V's net reactions are 28 kJ/mol (109%) too favourable for the four in which HF replaces a borate's OH, and 6 (47%) off on average for the rest."], "members": [{"member": "SiH(SiH₃)₂–SiH₃", "ωB97M-V": -477.9, "PBE0-D3(BJ)": -451.6, "r²SCAN-D4": -464.6, "LC-ωPBE-D3(BJ)": -467.2, "CCSD(T)": -485.8, "ωB97M-V in C-PCM": -480.0}, {"member": "SiH(GeH₃)(SiH₃)–SiH₃", "ωB97M-V": -479.7, "PBE0-D3(BJ)": -453.1, "r²SCAN-D4": -466.4, "LC-ωPBE-D3(BJ)": -468.8, "CCSD(T)": -487.8, "ωB97M-V in C-PCM": -481.7}, {"member": "SiH(GeH₃)₂–SiH₃", "ωB97M-V": -481.2, "PBE0-D3(BJ)": -454.3, "r²SCAN-D4": -468.0, "LC-ωPBE-D3(BJ)": -470.2, "CCSD(T)": -489.6, "ωB97M-V in C-PCM": -483.1}], "agreement": {"margin": 4.0, "all methods": {"on_each_member's_sign": {"agree": 3, "disagree": 0}, "on_each_pair's_order": {"agree": 0, "disagree": 0, "too_close_to_tell": 3}}, "PBE0-D3(BJ) against ωB97M-V": {"on_each_member's_sign": {"agree": 3, "disagree": 0}, "on_each_pair's_order": {"agree": 0, "disagree": 0, "too_close_to_tell": 3}, "mean_difference": 26.6, "mean_absolute_difference_as_percent_of_the_mean_size": 5.5, "mean_absolute_difference_in_changes_between_members_as_percent_of_their_mean_size": null}, "r²SCAN-D4 against ωB97M-V": {"on_each_member's_sign": {"agree": 3, "disagree": 0}, "on_each_pair's_order": {"agree": 0, "disagree": 0, "too_close_to_tell": 3}, "mean_difference": 13.3, "mean_absolute_difference_as_percent_of_the_mean_size": 2.8, "mean_absolute_difference_in_changes_between_members_as_percent_of_their_mean_size": null}, "LC-ωPBE-D3(BJ) against ωB97M-V": {"on_each_member's_sign": {"agree": 3, "disagree": 0}, "on_each_pair's_order": {"agree": 0, "disagree": 0, "too_close_to_tell": 3}, "mean_difference": 10.9, "mean_absolute_difference_as_percent_of_the_mean_size": 2.3, "mean_absolute_difference_in_changes_between_members_as_percent_of_their_mean_size": null}, "CCSD(T) against ωB97M-V": {"on_each_member's_sign": {"agree": 3, "disagree": 0}, "on_each_pair's_order": {"agree": 0, "disagree": 0, "too_close_to_tell": 3}, "mean_difference": -8.13, "mean_absolute_difference_as_percent_of_the_mean_size": 1.7, "mean_absolute_difference_in_changes_between_members_as_percent_of_their_mean_size": null}, "ωB97M-V in C-PCM against ωB97M-V": {"on_each_member's_sign": {"agree": 3, "disagree": 0}, "on_each_pair's_order": {"agree": 0, "disagree": 0, "too_close_to_tell": 3}, "mean_difference": -2.0, "mean_absolute_difference_as_percent_of_the_mean_size": 0.4, "mean_absolute_difference_in_changes_between_members_as_percent_of_their_mean_size": null}}}]}